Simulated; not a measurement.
{"formula": "PbMn2SnO8", "space_group": "Cmmm", "property": "Bader charges", "method": {"name": "r²SCAN+U (U = 1.7 eV on Mn), with Bader's analysis of the density", "program": "our DFT code", "known_error": "In our tests on over 100 crystals, our DFT code's and VASP's mean charges of an element differed by 0.01 e in the median, and by about 0.3 e at most, in perchlorates, where our DFT code's match a calculation with all the electrons."}, "notes": ["Sites are numbered by element in the order of the structure's list, and are given only where an element's atoms differ by 0.05 e or more.", "A Bader charge is not an oxidation state: in a salt it's usually smaller, and in an alloy it also counts how the atoms share the space.", "Our own script averages the atoms' charges, and gives any maximum of the density on a bond between two like atoms of a non-metal or metalloid to those atoms.", "The values leave out spin–orbit coupling.", "The remaining notes are on the crystal's structure and ground state.", "In our tests on oxides, the gap in r²SCAN with a U missed measured ones by 0.5 eV on average, and was about as often too wide as too narrow.", "r²SCAN+U can choose the wrong magnetic order, or give one to a crystal that really has none."], "values": {"mean_charges_e": {"Pb": 2.25, "Mn": 2.06, "Sn": 2.62, "O": -1.12}, "charges_of_unlike_sites_e": {"O1": -1.07, "O2": -1.12, "O3": -1.15}, "mean_basin_volumes_Å3": {"Pb": 12.8, "Mn": 7.1, "Sn": 9.6, "O": 12.1}}, "structure": {"cell": {"a": 6.503, "b": 6.615, "c": 6.215}, "sites": [["Pb", "2a", 0, 0, 0], ["Mn", "4l", 0, 0.5, 0.2541], ["Sn", "2d", 0, 0, 0.5], ["O", "4i", 0, 0.3263, 0], ["O", "4j", 0, 0.3183, 0.5], ["O", "8o", 0.2103, 0, 0.2603]], "relaxed_in": "r²SCAN+U (U = 1.7 eV on Mn)", "starting_structure": "a calculated one from the Open Quantum Materials Database"}, "ground_state": {"method": "r²SCAN+U", "program": "our DFT code", "energy_above_hull_meV_per_atom": 97, "magnetic_order": "antiferromagnetic"}, "run_times": {"this_property": ["Our DFT code, r²SCAN+U single point with Bader charges (24 atoms, 320 k-points, spin-polarised): 86 s on 16 vCPUs (Intel Xeon)."]}}